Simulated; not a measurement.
{"formula": "Y2NiIrGa4", "space_group": "Amm2", "property": "plasma frequency and Fermi velocity", "method": {"name": "r²SCAN", "program": "The DFT code and BoltzTraP2 26.3.1", "known_error": "In our tests on 28 metals, its plasma frequencies missed the measured ones by 13% in the median and were mostly too high, most of all in the magnets Fe and FeSn, at 1.7 and 2.6 times the measured."}, "notes": ["BoltzTraP2 interpolated the bands from 630 irreducible k-points. The sums over the Fermi surface are at 300 K, without spin–orbit coupling. The plasma frequency is Drude's, unscreened. All electrons are taken to have one mean free path λ, which isn't calculated. Correlations that make electrons heavier are left out."], "structure": {"cell": {"a": 6.728, "b": 4.15, "c": 10.185}, "sites": [["Y", "2a", 0, 0, 0], ["Y", "2b", 0.5, 0, 0.1467], ["Ni", "2a", 0, 0, 0.2823], ["Ir", "2b", 0.5, 0, 0.862], ["Ga", "4c", 0.1877, 0, 0.7152], ["Ga", "4c", 0.2961, 0, 0.4273]], "relaxed_in": "r²SCAN", "starting_structure": "a calculated one from the Open Quantum Materials Database"}, "values": {"plasma_frequency_eV": 3.92, "rms_fermi_velocity_1e5_m_per_s": 4.82, "resistivity_times_mean_free_path_1e-16_ohm_m2": 16.3, "lowest_plasma_frequency_eV": 2.93, "highest_plasma_frequency_eV": 4.95, "resistivity_times_mean_free_path_along_best_axis_1e-16_ohm_m2": 10.4, "resistivity_times_mean_free_path_along_worst_axis_1e-16_ohm_m2": 28.2}, "ground_state": {"method": "r²SCAN", "program": "dft", "energy_above_hull_meV_per_atom": 15, "magnetic_order": "none"}, "notes_on_the_results": {"notes": ["The plasma frequency is 4.95 eV along b, 3.62 along c and 2.93 along a, with a root mean square of 3.92. On their own k-mesh, these sums have 0.45 states per eV and atom at the Fermi level.", "The resistivity times λ is 10.4 × 10⁻¹⁶ Ω m² along b, 19.0 along c and 28.2 along a, with a harmonic mean of 16.3."]}, "run_times": {"this_property": ["r²SCAN single point with band energies (8 atoms, 320 k-points, bands at 102 k-points): 29 s on 4 vCPUs (AMD EPYC).", "r²SCAN single point with band energies, 4 runs (8 atoms, 320 k-points): from 14 s (bands at 261 k-points) to 24 s (bands at 320 k-points) on 16 vCPUs (AMD EPYC), summing to 84 s.", "BoltzTraP2, band interpolation and Boltzmann transport, 3 runs (8 atoms, 5 bands): from 6 s (102 irreducible k-points) to 6 s (630 irreducible k-points) on 4 vCPUs (AMD EPYC), summing to 18 s.", "Together these used 26 vCPU-minutes."]}}